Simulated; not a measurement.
{"formula": "SrSnF6", "space_group": "Fm-3m", "property": "point defect", "of": {"defect": "Li on Sr's site"}, "method": {"name": "r²SCAN supercell at one k-point, searched from several starting structures in PBEsol, corrected for its size, and set against HSE06's band edges", "program": "VASP 6.6.1, with our DFT code for the band edges and the permittivity, and pydefect 0.10.1 for the correction", "known_error": "Twenty-four acceptors' levels were 0.26 eV from measured ones on average, and mostly too deep; formation energies were 0.5 eV off for Schottky and Frenkel pairs, nearly all in halides, and a like calculation of neutral oxygen vacancies was 0.8 eV off."}, "notes": ["Charges from +1 to −1 were calculated, in a supercell of 48 atoms whose images lie 10.7 Å apart. There, at one mean-value k-point, away from Γ, VASP relaxed nine defect structures with PBEsol, and then, with r²SCAN, the best at each charge that the defect held. A relaxation stops, often at its first step in the second functional, once it is predicted to gain under 4 meV more in the first or 8 meV in the second, and that gain is counted. One that runs out of steps may have up to 50 meV left. The size correction (after Kumagai and Oba) uses a static permittivity of 4.3.", "Only the nearest neighbours are listed, so longer bonds may be left out.", "The remaining notes are on the crystal's structure and ground state.", "The gap of a halide in r²SCAN is typically 25 to 35% too narrow, by our tests."], "caution": "Some of these results are doubtful; see the notes after them.", "values": {"stable_charges": null, "transition_levels": null, "formation_energy_with_fermi_level_at_valence_band_top_eV": null, "formation_energy_with_fermi_level_in_mid_gap_eV": null}, "structure": {"cell": {"a": 8.756}, "sites": [["Sr", "4a", 0, 0, 0], ["Sn", "4b", 0.5, 0.5, 0.5], ["F", "24e", 0.275, 0, 0]], "relaxed_in": "r²SCAN", "starting_structure": "a calculated one, made by putting other elements into a structure from the Materials Project or the Crystallography Open Database and relaxing it with the learned potential PET-OMat"}, "ground_state": {"method": "r²SCAN", "program": "our DFT code", "energy_above_hull_meV_per_atom": 16, "magnetic_order": "none"}, "notes_on_the_results": {"notes": ["The band edges are HSE06's, by our DFT code, 8.1 eV apart. Aligned by the mean electrostatic potential, HSE06's valence-band top lies 1.13 eV below r²SCAN's, and its conduction-band bottom 0.24 eV above r²SCAN's, whose gap is 6.72 eV with the supercell's settings. These values leave out spin–orbit coupling, which hardly changes the ground state's gap. Unless it is said below, a deep level stays put while those edges move, so its depth changes by that edge's shift.", "The defect's levels aren't settled, since at a charge of +1 a run didn't finish or didn't settle.", "The study goes on without counting those runs of the defect, so none of the numbers below is settled. That leaves no calculated state at a charge of +1, though one there may be stable. It may lie far lower, so any formation energy below may be far too high, and any charge beyond those that were calculated is a guess. As the Fermi level rises through the gap, the defect's charge goes from 0 to −1. (0/−1) lies 3.37 eV above the valence-band top and 4.73 eV below the conduction-band bottom: its hole traps itself on a single F (one with 1 Li and 1 Sn neighbours). That comes from the closed shell's own orbital, counted from the band edge, which avoids the self-interaction that spreads such a carrier. This level moves with that edge, so HSE06's shift is no part of its depth. A missing state could only deepen the acceptor level.", "At a charge of −1, it has 3 F at 1.97 Å, where Sr had 6 F at 2.41 Å (of which 3 F are now 2.77 to 2.84 Å away), and lies 0.6 Å off the site. At a charge of 0 the defect has the trapped hole. 96% of its orbital is on one F. The F's bond to Li, of 1.97 Å, lengthens by 0.91 Å, and its bond to Sn, of 1.97 Å, lengthens by 0.30 Å. The F moves 0.42 Å relative to those neighbours.", "Formation energy, not settled: 0.74 eV with the Fermi level in mid-gap (1.42 eV at the valence-band top and −3.31 eV at the conduction-band bottom), under the conditions of growth that favour the defect most, with chemical potentials, counted from the elements at 0 K, of −5.81 eV for Li and −11.26 eV for Sr, in equilibrium with F₂ gas at 1000 K and 1 bar, solid SnF₄ from the Materials Project and solid Li₂SnF₆ from the Materials Project. Where the energy is below zero, the defect would form until it had moved the Fermi level.", "At a charge of 0 the defect can capture an electron from the conduction-band bottom, which frees 4.73 eV. Its luminescence isn't settled, since its levels aren't, so these numbers are only for information. The atoms then move, by 6.5 amu^½ Å in mass-weighted distance, and give 2.27 eV to phonons, so the emission peaks at 2.45 eV. Of that relaxation, 0.68 eV is the correction for the cell's size, mostly for the ions' polarisation beyond it. The motion and its forces are only those within the cell. By the forces that set off that motion, the phonons' mean energy is 39 meV, and so the Huang–Rhys factor is 59. That makes the band 0.70 eV wide at half its height in the cold, and 0.88 eV at 300 K. The two states' parabolas cross 0.66 eV up, which is the classical barrier to capture without light. Any error in HSE06's gap passes into these energies.", "At a charge of +1 at least one starting structure didn't settle, or rearranged the whole cell, and is left out.", "The remaining notes are on the crystal's structure and ground state.", "The crystal lies 16 meV per atom above another structure of this formula, one from our own calculations in space group P4_2/m."]}, "run_times": {"this_property": ["Our DFT code, HSE06 single point (8 atoms, 3×3×3 k-mesh): 7 s on 16 vCPUs (AMD EPYC).", "Our DFT code, r²SCAN single point with band energies (8 atoms, 5×5×5 k-mesh, bands at 4 k-points): 7 s on 4 vCPUs (AMD EPYC).", "Our DFT code, r²SCAN DFPT Γ-point phonons, permittivity and Born charges with their ground state (8 atoms, 4×4×4 k-mesh, further k-points of its own for the field's response): 36 s on 4 vCPUs (AMD EPYC).", "pydefect, finite-size charge corrections, 17 runs: 2 s each on 4 vCPUs (AMD EPYC), summing to 34 s.", "Its runs, timed or not, include those on the perfect crystal, and any on an element, but not those behind its hull of competing phases."]}}